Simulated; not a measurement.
{"formula": "TaNbMo", "space_group": "I4mm", "property": "plasma frequency and Fermi velocity", "method": {"name": "r²SCAN", "program": "The DFT code and BoltzTraP2 26.3.1", "known_error": "In our tests on 28 metals, its plasma frequencies missed the measured ones by 13% in the median and were mostly too high, most of all in the magnets Fe and FeSn, at 1.7 and 2.6 times the measured."}, "notes": ["BoltzTraP2 interpolated the bands from 338 irreducible k-points. The sums over the Fermi surface are at 300 K, without spin–orbit coupling. The plasma frequency is Drude's, unscreened. All electrons are taken to have one mean free path λ, which isn't calculated. Correlations that make electrons heavier are left out."], "values": {"plasma_frequency_eV": 6.85, "rms_fermi_velocity_1e5_m_per_s": 5.92, "resistivity_times_mean_free_path_1e-16_ohm_m2": 6.86, "lowest_plasma_frequency_eV": 5.39, "highest_plasma_frequency_eV": 7.47, "resistivity_times_mean_free_path_along_best_axis_1e-16_ohm_m2": 5.77, "resistivity_times_mean_free_path_along_worst_axis_1e-16_ohm_m2": 11.0}, "structure": {"cell": {"a": 3.227, "c": 9.855}, "sites": [["Ta", "2a", 0, 0, 0], ["Nb", "2a", 0, 0, 0.3193], ["Mo", "2a", 0, 0, 0.66]], "relaxed_in": "r²SCAN", "starting_structure": "a calculated one from the Alexandria database"}, "ground_state": {"method": "r²SCAN", "program": "dft", "energy_above_hull_meV_per_atom": 6, "magnetic_order": "none"}, "notes_on_the_results": {"notes": ["The plasma frequency is 7.47 eV in the ab plane and 5.39 along c, with a root mean square of 6.85. On their own k-mesh, these sums have 0.88 states per eV and atom at the Fermi level.", "The resistivity times λ is 5.77 × 10⁻¹⁶ Ω m² in the ab plane and 11.0 along c, with a harmonic mean of 6.86."]}, "run_times": {"this_property": ["r²SCAN single point with band energies, 3 runs (3 atoms, 864 k-points): from 9 s (bands at 153 k-points) to 13 s (bands at 320 k-points) on 4 vCPUs (AMD EPYC), summing to 34 s.", "BoltzTraP2, band interpolation and Boltzmann transport, 2 runs (3 atoms, 5 bands): 10 s (153 irreducible k-points) and 10 s (338 irreducible k-points) on 4 vCPUs (AMD EPYC).", "Together these used 3.6 vCPU-minutes."]}}